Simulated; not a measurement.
{"formula": "Cu2CrSe4", "space_group": "I-42m", "property": "band gap under pressure", "method": {"name": "r²SCAN+rVV10, from cells of slightly less and more volume with the shape and atoms relaxed, at 0 K", "program": "dft", "known_error": "In our tests of r²SCAN on nine mostly stiff crystals without moments, the gap's dE/d ln V was on average 1.0 eV from the measured one and its dE/dP 7 meV per GPa, though a soft crystal's error per GPa can be many times that."}, "notes": ["Its molecules, chains or layers are only weakly bound to one another, so the modulus, and any slope per GPa, is rough.", "The remaining notes are on the crystal's structure and ground state.", "r²SCAN+rVV10 puts Cu's and Ag's filled d levels too high, so such a compound's gap is typically 0.6 to 1.1 eV too narrow, and can close."], "caution": "Some of these results are doubtful; see the notes after them.", "structure": {"cell": {"a": 5.379, "c": 10.548}, "sites": [["Cu", "4c", 0, 0.5, 0], ["Cr", "2a", 0, 0, 0], ["Se", "8i", 0.2344, 0.2344, 0.132]], "relaxed_in": "r²SCAN+rVV10", "starting_structure": "a guess, made by putting other elements into another crystal's structure, and relaxing or resizing it with learned potentials"}, "values": {"gap_slope_with_pressure_meV_per_GPa": 15.6, "gap_slope_with_log_volume_eV": -0.43, "least_direct_gap_slope_with_log_volume_eV": 0.0, "hydrostatic_bulk_modulus_GPa": 27.7}, "ground_state": {"method": "r²SCAN+rVV10", "program": "dft", "energy_above_hull_meV_per_atom": 144, "band_gap_eV": 0.22, "magnetic_order": "none"}, "notes_on_the_results": {"notes": ["With 1% less and more volume (steps of 0.01 in ln V), and the shape and atoms relaxed, the pressure changes by +0.29 and −0.27 GPa, which is a bulk modulus of 27.7 GPa. Each 1% of volume changes a by 0.16% and c by 0.69%.", "The r²SCAN+rVV10 gap changes by +5 meV when squeezed and by −4 meV when stretched, so dE/d ln V is −0.43 eV and dE/dP is 15.6 meV per GPa.", "The least direct gap changes by 0 meV when squeezed and by 0 meV when stretched, so its dE/d ln V is 0.00 eV and its dE/dP is 0.0 meV per GPa.", "A slope of under 1 eV in the volume is within the method's error, so even its sign is unsure."]}, "run_times": {"this_property": ["r²SCAN+rVV10 relaxation in a fixed cell, 5 runs (7 atoms, 245 k-points): from 15 s (1 step) to 27 s (3 steps) on 4 vCPUs (AMD EPYC), summing to 1.8 min.", "r²SCAN+rVV10 single point with band energies, 3 runs (7 atoms, 147 k-points, bands at 92 k-points): 19 to 21 s each on 4 vCPUs (AMD EPYC), summing to 60 s.", "Together these used 11 vCPU-minutes."]}}